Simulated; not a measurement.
{"formula": "La2S3", "space_group": "Pnma", "property": "quasiparticle band gap", "method": {"name": "G₀W₀ from r²SCAN, without phonons or spin–orbit coupling, but for the values that name the coupling", "program": "dft", "known_error": "In our tests on 44 semiconductors without heavy atoms, none an oxide, G₀W₀ from r²SCAN missed the measured band gap by 0.15 eV on average, and was more often too wide."}, "notes": ["For the gap with spin–orbit coupling, each band edge is moved as the coupling moves it in r²SCAN.", "The DFT code gives the quasiparticle levels, and our own scripts extrapolate them in plane waves and k-points and interpolate them onto a denser mesh of k-points."], "caution": "The crystal's structure or ground state is in some doubt; see the notes after the results.", "structure": {"cell": {"a": 7.587, "b": 4.15, "c": 15.844}, "sites": [["La", "4c", 0.145, 0.25, 0.2045], ["La", "4c", 0.2645, 0.25, 0.9558], ["S", "4c", 0.0103, 0.25, 0.3903], ["S", "4c", 0.1462, 0.25, 0.7802], ["S", "4c", 0.3714, 0.25, 0.567]], "relaxed_in": "r²SCAN+rVV10", "starting_structure": "a measured one from the Crystallography Open Database"}, "values": {"band_gap_eV": 2.06, "gap_type": "direct", "valence_top_at": "Γ", "conduction_bottom_at": "Γ", "least_direct_gap_eV": 2.06, "numerical_error_eV": 0.06, "quasiparticle_weight_at_valence_top": 0.77, "quasiparticle_weight_at_conduction_bottom": 0.8, "gap_between_the_same_states_in_r²SCAN_eV": 1.31, "gap_between_the_same_states_with_bare_exchange_eV": 7.6, "band_gap_with_spin_orbit_eV": 2.03, "least_direct_gap_with_spin_orbit_eV": 2.03}, "measured": ["Measured on La2S3 (phase not stated): band gap 2.7 eV.", "Measured on La2S3 (phase not stated): band gap 2.91 eV.", "Measured on La2S3 (phase not stated): band gap 2.8 eV.", "Measured on La2S3 (γ, Th3P4-defect structure, I-43d): optical gap 2.9 eV.", "Measured on La2S3 (γ, Th3P4-defect structure, I-43d): optical gap 2.8 eV."], "ground_state": {"method": "r²SCAN+rVV10", "program": "dft", "energy_above_hull_meV_per_atom": 0, "band_gap_eV": 1.28, "magnetic_order": "none"}, "notes_on_the_results": {"notes": ["G₀W₀ starts from r²SCAN without rVV10, whose gap on this structure is 1.31 eV.", "On 30 k-points, with the screening and the empty bands cut off at 100 eV, G₀W₀'s gap is an unconverged 1.87 eV. Extrapolating the mesh, from 18 and 30 points, changes that by 0.00 eV. Extrapolating the basis, by runs with harder PAW files and cutoffs of up to 260 eV on a coarser mesh, and by a remainder that is fitted to higher cutoffs in small cells, changes it by +0.19 eV. The numerical error is about ±0.06 eV, mostly from the basis.", "The remaining notes are on the crystal's structure and ground state.", "Learned potentials relaxed some other structures of this formula and put them higher, and DFT didn't calculate them, so one may still be lower."]}, "run_times": {"this_property": ["G₀W₀@r²SCAN quasiparticle energies with their ground state, 2 runs (20 atoms): 1.8 min (2 k-points, 2,481 bands, 165 eV screening cutoff) and 5.5 min (18 k-points, 1,213 bands, 100 eV screening cutoff) on 16 vCPUs (Intel Xeon).", "G₀W₀@r²SCAN quasiparticle energies with their ground state, 2 runs (20 atoms): 4.2 min (30 k-points, 1,213 bands, 100 eV screening cutoff) and 4.3 min (2 k-points, 4,829 bands, 260 eV screening cutoff) on 60 vCPUs (Intel Xeon).", "G₀W₀@r²SCAN quasiparticle energies with their ground state, 2 runs (20 atoms, 2 k-points): 41 s (1,213 bands, 100 eV screening cutoff) and 76 s (1,299 bands, 105 eV screening cutoff) on 4 vCPUs (AMD EPYC).", "r²SCAN+rVV10 single point with band energies (20 atoms, 24 k-points, bands at 15 k-points): 47 s on 4 vCPUs (Intel Xeon Platinum 8175M).", "r²SCAN single point, 2 runs (20 atoms): 29 s (24 k-points) and 52 s (80 k-points) on 4 vCPUs (AMD EPYC).", "r²SCAN single point with band energies (20 atoms, 24 k-points, bands at 44 k-points): 15 s on 16 vCPUs (AMD EPYC).", "r²SCAN single point with band energies (20 atoms, 24 k-points, bands at 4 k-points): 21 s on 4 vCPUs (AMD EPYC).", "r²SCAN+SOC single point with band energies (20 atoms, 24 k-points, with a search for the band edges over many further k-points): 37 s on 16 vCPUs (Intel Xeon).", "Together these used 11 vCPU-hours."]}}